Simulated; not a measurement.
{"formula": "Mg2Pd3Sn2", "space_group": "R3m", "property": "Bader charges", "method": {"name": "r²SCAN, with Bader's analysis of the density", "program": "our DFT code", "known_error": "In our tests on over 100 crystals, our DFT code's and VASP's mean charges of an element differed by 0.01 e in the median, and by about 0.3 e at most, in perchlorates, where our DFT code's match a calculation with all the electrons."}, "notes": ["Sites are numbered by element in the order of the structure's list, and are given only where an element's atoms differ by 0.05 e or more.", "A Bader charge is not an oxidation state: in a salt it's usually smaller, and in an alloy it also counts how the atoms share the space.", "Our own script averages the atoms' charges, and gives any maximum of the density on a bond between two like atoms of a non-metal or metalloid to those atoms.", "Electrons between the atoms, as in an electride, count as an atom's unless the density has a maximum there.", "The values leave out spin–orbit coupling."], "structure": {"cell": {"a": 4.522, "c": 21.829}, "sites": [["Mg", "3a", 0, 0, 0], ["Mg", "3a", 0, 0, 0.4902], ["Pd", "3a", 0, 0, 0.1234], ["Pd", "3a", 0, 0, 0.6184], ["Pd", "3a", 0, 0, 0.8713], ["Sn", "3a", 0, 0, 0.2494], ["Sn", "3a", 0, 0, 0.7434]], "relaxed_in": "r²SCAN", "starting_structure": "a calculated one from the Open Quantum Materials Database"}, "values": {"mean_charges_e": {"Mg": 1.6, "Pd": -1.14, "Sn": 0.11}, "charges_of_unlike_sites_e": {"Pd1": -1.37, "Pd2": -1.18, "Pd3": -0.88, "Sn1": 0.28, "Sn2": -0.06}, "mean_basin_volumes_Å3": {"Mg": 6.0, "Pd": 23.1, "Sn": 23.8}}, "ground_state": {"method": "r²SCAN", "program": "our DFT code", "energy_above_hull_meV_per_atom": 0, "magnetic_order": "none"}, "run_times": {"this_property": ["Our DFT code, r²SCAN single point with Bader charges (7 atoms, 864 k-points): 28 s on 4 vCPUs (AMD EPYC)."]}}